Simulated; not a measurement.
{"formula": "C24H18BrCo2KO8", "space_group": "P-1", "property": "effective masses", "method": {"name": "r²SCAN+rVV10 without spin–orbit coupling or phonons, as the bare bands' conductivity masses, averaged over each edge's carriers at 300 K", "program": "The DFT code and BoltzTraP2 26.3.1"}, "notes": ["A carrier's mass is the harmonic mean over directions.", "The distance to the next band is the least at one k-point, among the states within 0.1 eV of the edge.", "A density-of-states mass gives the effective density of states at 300 K, and can lie under the conductivity mass where a band isn't parabolic.", "Values are capped at 50 mₑ. A heavier mass is only rough, and the interpolation's noise can make it far too light.", "Coordinates of k are in the reciprocal axes of the conventional cell.", "The remaining notes are on the crystal's structure and ground state.", "The gap in r²SCAN+rVV10 is typically 20 to 30% too narrow, by our tests."], "caution": "Some of these results are doubtful; see the notes after them.", "values": {"electron_mass_mₑ": 2.4, "electron_masses_by_direction_mₑ": {"at 6° from [11−1]": 1.0, "at 16° from [1−10]": 4.9, "at 12° from [111]": 12}, "electron_density_of_states_mass_mₑ": 3.3, "effective_density_of_conduction_states_at_300_K_per_cm3": 1.5e+20, "conduction_bottom_at": "zone-boundary point k = (0.5, 0, 0)", "distance_to_the_next_conduction_band_eV": 0.1, "hole_mass_mₑ": "over 50", "hole_masses_by_direction_mₑ": {"at 13° from [110]": "over 50", "at 5° from [1−10]": "over 50", "at 3° from the normal to the ab plane": "over 50"}, "hole_density_of_states_mass_mₑ": 22, "effective_density_of_valence_states_at_300_K_per_cm3": 2.7e+21, "valence_top_at": "zone-boundary point k = (0.5, 0, 0)", "distance_to_the_next_valence_band_eV": 0.0}, "structure": {"cell": {"a": 5.896, "b": 7.876, "c": 12.57, "alpha": 77.85, "beta": 80.49, "gamma": 73.7}, "sites": [["K", "1a", 0, 0, 0], ["Co", "2i", 0.177, 0.2967, 0.2863], ["H", "2i", 0.0326, 0.9753, 0.7245], ["H", "2i", 0.0965, 0.6016, 0.8876], ["H", "2i", 0.1503, 0.6171, 0.3513], ["H", "2i", 0.1779, 0.7831, 0.5562], ["H", "2i", 0.2101, 0.2654, 0.5056], ["H", "2i", 0.2377, 0.4306, 0.7109], ["H", "2i", 0.409, 0.8884, 0.6221], ["H", "2i", 0.4561, 0.1884, 0.9264], ["H", "2i", 0.4716, 0.5219, 0.7822], ["C", "2i", 0.0029, 0.1594, 0.4109], ["C", "2i", 0.0142, 0.4442, 0.1549], ["C", "2i", 0.0608, 0.4642, 0.7539], ["C", "2i", 0.0795, 0.0623, 0.322], ["C", "2i", 0.1436, 0.562, 0.2804], ["C", "2i", 0.2075, 0.187, 0.4449], ["C", "2i", 0.2671, 0.4145, 0.1328], ["C", "2i", 0.3331, 0.0298, 0.301], ["C", "2i", 0.3458, 0.4869, 0.2109], ["C", "2i", 0.4105, 0.1075, 0.3769], ["C", "2i", 0.4293, 0.3159, 0.05], ["C", "2i", 0.508, 0.0552, 0.7896], ["O", "2i", 0.2922, 0.0655, 0.7985], ["O", "2i", 0.3232, 0.2566, 0.9884], ["O", "2i", 0.3547, 0.7036, 0.9564], ["O", "2i", 0.3866, 0.8897, 0.1482], ["Br", "1h", 0.5, 0.5, 0.5]], "relaxed_in": "r²SCAN+rVV10", "starting_structure": "a measured one from the Crystallography Open Database"}, "ground_state": {"method": "r²SCAN+rVV10", "program": "dft", "energy_above_hull_meV_per_atom": 212, "magnetic_order": "none"}, "notes_on_the_results": {"notes": ["Holes, whose edge lies at the zone-boundary point k = (0.5, 0, 0): 120 mₑ at 13° from [110], 160 at 5° from [1−10] and 1900 at 3° from the normal to the ab plane, with a harmonic mean of 200. Their density-of-states mass, with all bands and valleys, is 22.5 mₑ. At the edge's own wavevector, the next band lies 0.06 eV lower. Among the states within 0.1 eV of the edge, that vertical distance falls to zero."], "on_the_method": {"known_error": "We have no test on bands as narrow as its holes', whose masses depend strongly on the functional, and whose real carriers often hop as small polarons."}}, "run_times": {"this_property": ["r²SCAN+rVV10 single point with band energies, 5 runs (54 atoms, 18 k-points): from 28 s (bands at 53 k-points) to 90 s (bands at 290 k-points) on 16 vCPUs (AMD EPYC), summing to 5.8 min.", "BoltzTraP2, band interpolation and Boltzmann transport (54 atoms, 6 bands, 579 irreducible k-points): 7 s on 4 vCPUs (AMD EPYC).", "Together these used 92 vCPU-minutes."]}}